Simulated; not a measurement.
{"formula": "LiAcTeO5", "space_group": "C2/c", "property": "spin–orbit splittings at the band edges", "method": {"name": "r²SCAN with spin–orbit coupling", "program": "dft", "known_error": "In our tests on 11 semiconductors with no atom heavier than tellurium, r²SCAN's split-off energies were typically 5% under the measured ones (in Carrier and Wei, arXiv:cond-mat/0403409), while its gaps are usually too narrow, and its spin splittings have had only one test against measurement (Sakano et al., arXiv:1205.3005)."}, "notes": ["The bands, and so the gap, were made self-consistent with spin–orbit coupling, with no atom moved.", "The crystal has an inversion, which with time reversal keeps every level twofold, so no band's spins are split.", "Coordinates of k are in the reciprocal axes of the conventional cell.", "The remaining notes are on the crystal's structure and ground state.", "The gap in r²SCAN is typically 20 to 30% too narrow, by our tests."], "values": {"r²SCAN_gap_without_the_coupling_eV": 3.44, "r²SCAN_gap_with_the_coupling_eV": 3.44, "valence_top_at": "near k = (0.47, 0.53, −0.03)", "conduction_bottom_at": "Γ", "valence_spin_splitting_meV": 0, "valence_spin_splitting_coefficient_α_eV_Å": 0, "conduction_spin_splitting_meV": 0, "conduction_spin_splitting_coefficient_α_eV_Å": 0}, "structure": {"cell": {"a": 6.459, "b": 9.505, "c": 7.255, "beta": 106.82}, "sites": [["Li", "4e", 0, 0.3087, 0.25], ["Ac", "4e", 0, 0.6545, 0.25], ["Te", "4a", 0, 0, 0], ["O", "4e", 0, 0.9272, 0.25], ["O", "8f", 0.0942, 0.1848, 0.0867], ["O", "8f", 0.2018, 0.444, 0.4464]], "relaxed_in": "r²SCAN", "starting_structure": "a calculated one from the Alexandria database"}, "ground_state": {"method": "r²SCAN", "program": "dft", "energy_above_hull_meV_per_atom": 0, "magnetic_order": "none"}, "notes_on_the_results": {"notes": ["Without the coupling, neither edge is a threefold level that lies clear of the other bands, so no split-off energy is given."]}, "run_times": {"this_property": ["r²SCAN+SOC single point with band energies (16 atoms, 48 k-points, with a search for the band edges over many further k-points): 5.6 min on 16 vCPUs (Intel Xeon)."]}}